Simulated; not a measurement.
{"formula": "Sc3FeAl3Si2", "space_group": "P-62m", "property": "orbital make-up of the electronic states", "method": {"name": "r²SCAN, with Löwdin's projections of the states", "program": "our DFT code", "known_error": "In our tests on 61 crystals, our DFT code and VASP agreed within 0.05 eV on a centre and 1 point on a share nine times in ten, but another choice of orbitals often changes a share by 10 to 60% of itself, and typically moves a centre by 0.1 eV, or by 0.3 for an early metal's d and 0.7 for a metal's p."}, "notes": ["Our DFT code projects the states on free atoms' orbitals, made orthogonal by Löwdin's method, and our own script averages over energy, so counts and shares are approximate.", "A shell's centre is the mean energy of the middle 80% of its filled states, over all its element's atoms, and its marks are the means around their 10% and 90% points. Its count includes its share of the bonds, so a formally empty shell has one too.", "Energies are from the Fermi level, and states are counted down to −12 eV, or −17 for Sc 3d, Al 3p and Si 3p. A shell may have gaps between its marks, so its centre is a mean and needn't be a level. Weight in a distant band can pull a mark far out, and the centre too.", "Densities of states are of both spins, and are converged to about 5%, except beside narrow peaks and in dips. Those at the Fermi level are averaged over about 0.1 eV, so beside a steep edge they take in its tail.", "The rest of the states lies in shells that aren't named, such as most elements' outer s, or in no orbital, as between the atoms. Most metals' empty p shells aren't projected on, so their neighbours' counts and shares take in part of that weight.", "The d shell of Sc is wide enough to take in part of the neighbours' states, so its weight in the filled states and at the Fermi level can be too high.", "The remaining notes are on the crystal's structure and ground state.", "r²SCAN can give a metal moments that are too large, or that the real one lacks, and can choose the wrong order."], "values": {"filled_shells": {"Sc 3d": {"electrons_per_atom": 1.9, "centre_eV": -2.12, "lower_mark_eV": -5.9, "upper_mark_eV": -0.5}, "Fe 3d": {"electrons_per_atom": 7.0, "centre_eV": -1.77, "lower_mark_eV": -3.1, "upper_mark_eV": -0.5}, "Al 3p": {"electrons_per_atom": 2.4, "centre_eV": -3.6, "lower_mark_eV": -8.2, "upper_mark_eV": -1.0}, "Si 3p": {"electrons_per_atom": 3.2, "centre_eV": -3.14, "lower_mark_eV": -6.0, "upper_mark_eV": -1.1}}, "states_at_the_fermi_level_per_eV_per_atom": 0.24, "mean_states_per_eV_per_atom_in_ranges_from_the_fermi_level": {"−1.5 to 0 eV": 0.61, "−0.3 to 0 eV": 0.32, "0 to 0.3 eV": 0.27, "0 to 1.5 eV": 0.57}, "shares_at_the_fermi_level_percent": {"Sc 3d": 38, "Fe 3d": 36, "Al 3p": 9, "Si 3p": 7, "the rest": 10}, "states_at_the_fermi_level_per_eV_per_atom_of_its_element": {"Sc 3d": 0.27, "Fe 3d": 0.76, "Al 3p": 0.067, "Si 3p": 0.071}}, "structure": {"cell": {"a": 6.581, "c": 3.992}, "sites": [["Sc", "3f", 0.4143, 0, 0], ["Fe", "1a", 0, 0, 0], ["Al", "3g", 0.7647, 0, 0.5], ["Si", "2d", "1/3", "2/3", 0.5]], "relaxed_in": "r²SCAN", "starting_structure": "a calculated one from the Open Quantum Materials Database"}, "ground_state": {"method": "r²SCAN", "program": "our DFT code", "energy_above_hull_meV_per_atom": 0, "magnetic_order": "antiferromagnetic"}, "notes_on_the_results": {"notes": ["Within 1.5 eV of the Fermi level the density of states, per eV and atom and averaged over about 0.1 eV, is highest (0.92) at +1.15 eV. Within 1.5 eV of the Fermi level it is lowest (0.22) at −0.05 eV."]}, "run_times": {"this_property": ["Our DFT code, r²SCAN single point with density of states (18 atoms, 180 k-points, 1,296-point k-mesh for the density of states, spin-polarised): 56 s on 16 vCPUs (AMD EPYC)."]}}